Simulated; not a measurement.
{"formula": "CoPdMnAl", "space_group": "Fm-3m", "property": "random alloy", "of": {"alloy": "(Co1-xPdx)2MnAl", "x": 0.5}, "method": {"name": "r²SCAN on a special quasirandom cell of 64 atoms, at 0 K and without the entropy of mixing", "program": "The DFT code, and icet 4.0 for the arrangement", "known_error": "We have no test on such alloys, and in our tests on eight alloys of two metals, the mixing energy missed the measured or fitted one by 17 meV per atom on average, and by 48 in Cu–Au."}, "notes": ["In our tests on metals, r²SCAN made strong magnets' moments 14% too large on average, and gave moments to many that have no magnetic order, which can also shift a mixing energy.", "The distances are means over each shared site's 8 nearest atoms.", "r²SCAN puts the magnetic metals Cr, Fe and Co too low in energy beside many of their compounds, so one that has been made can seem unstable, most of all where that element is among its competing phases. In our tests, the formation energies of CoSb, Co₂P, Zr₂Co, HfCo₂, FeGe, FeSi and Cr₃Si lay about 0.1 to 0.2 eV per atom above measured ones, but those of Pt's alloys with Cr or Fe (CrPt₃, FePt, FePt₃ and Fe₃Pt) lay about as far below."], "values": {"mixing_energy_meV_per_atom": -10.1, "interaction_parameter_eV_per_shared_site": -0.081, "formation_energy_eV_per_atom": -0.547, "net_spin_moment_μB_per_atom": 1.26, "mean_sizes_of_spin_moments_in_atomic_spheres_μB": {"Co": 1.41, "Pd": 0.25, "Mn": 3.58, "Al": 0.07}, "density_g_per_cm3": 7.82, "volume_Å3_per_atom": 13.12, "volume_above_vegards_law_percent": 1.9, "mean_nearest_neighbour_distances_Å": {"Co–Mn": 2.53, "Co–Al": 2.54, "Pd–Mn": 2.62, "Pd–Al": 2.61}}, "structure": {"cell": {"a": 5.943}, "sites": [[{"Co": 0.5, "Pd": 0.5}, "8c", 0.25, 0.25, 0.25], ["Mn", "4a", 0, 0, 0], ["Al", "4b", 0.5, 0.5, 0.5]], "relaxed_in": "r²SCAN", "starting_structure": "one between the relaxed Co2MnAl and Pd2MnAl, both begun in the structure of Co2MnAl, which is a calculated one from the Materials Project"}, "ground_state": {"method": "r²SCAN", "program": "dft", "energy_above_hull_meV_per_atom": 10}, "notes_on_the_results": {"notes": ["Among measured and predicted phases the hull is of PdAl (P2_13), MnCo2 (Cmmm) and Mn2Co (I4/mmm), and lies 20 meV per atom below the end members in this structure, from which the mixing energy is taken.", "The mixing energy takes the end members on the cell's own k-points, and would be −10.1 meV per atom with them on their usual meshes. In our tests on small cells of metals, the k-points left errors of up to 4 meV per atom in the mixing energy.", "The cell's spins were started in the ferromagnetic order that was found for Co2MnAl, but any on Pd as they lie in Pd2MnAl. No other start was tried, so a lower state may exist, and a real alloy's spins may be disordered. The mixing energy is taken from each end member's own lowest state, which for Pd2MnAl is ferromagnetic.", "The structure is the supercell's average, in Co2MnAl's symmetry, and the atoms lie up to 0.19 Å from its sites. A learned potential took the relaxation's first steps, and DFT finished it.", "The formation energy is relative to ferromagnetic fcc Co (lower in r²SCAN than its usual form), fcc Pd (ferromagnetic in r²SCAN, unlike the real metal; the moments lower that metal by about 10 meV per Pd atom), antiferromagnetic δ-Mn (lower in r²SCAN than its usual form) and fcc Al."]}, "run_times": {"this_property": ["r²SCAN single point, 8 runs: from 4 s (4 atoms, 6×6×6 k-mesh, spin-polarised) to 14 s (8 atoms, 864 k-points, spin-polarised) on 4 vCPUs (AMD EPYC), summing to 64 s.", "r²SCAN single point, 2 runs (16 atoms, spin-polarised): 10 s (256 k-points, light settings) and 14 s (490 k-points) on 16 vCPUs (AMD EPYC).", "r²SCAN relaxation (4 atoms, 1,024 k-points, spin-polarised, 5 steps): 9 s on 4 vCPUs (AMD EPYC).", "r²SCAN relaxation, 5 runs (spin-polarised): from 7 s (8 atoms, 500 k-points, 6 steps) to 14 s (16 atoms, 210 k-points, 6 steps) on 16 vCPUs (AMD EPYC), summing to 50 s.", "r²SCAN single point, 3 runs (spin-polarised, light settings): from 12 s (4 atoms, 1,024 k-points) to 1.7 min (8 atoms, 512 k-points) on 4 vCPUs (AMD EPYC), summing to 2.3 min.", "r²SCAN single point with band energies, 2 runs (4 atoms, 17×17×17 k-mesh, spin-polarised): 11 s (bands at 5 k-points) and 14 s (bands at 145 k-points) on 4 vCPUs (AMD EPYC).", "The learned potential PET-OMat, first guess at the structure, which DFT may not use (4 atoms): 9 s on 4 vCPUs (Intel Xeon).", "r²SCAN single point, 6 runs (spin-polarised): from 4 s (4 atoms, 6×6×6 k-mesh) to 10 s (4 atoms, 2,000 k-points) on 4 vCPUs (AMD EPYC), summing to 42 s.", "r²SCAN single point, 5 runs (spin-polarised): from 10 s (16 atoms, 256 k-points, light settings) to 10 min (64 atoms, 5×5×5 k-mesh) on 16 vCPUs (AMD EPYC), summing to 11 min.", "r²SCAN relaxation (4 atoms, 9×9×9 k-mesh, spin-polarised, 4 steps): 7 s on 4 vCPUs (AMD EPYC).", "r²SCAN relaxation, 6 runs (spin-polarised): from 9 s (4 atoms, 15×15×15 k-mesh, 4 steps) to 6.4 min (64 atoms, 4×4×4 k-mesh, 4 steps) on 16 vCPUs (AMD EPYC), summing to 8.5 min.", "r²SCAN single point with band energies (4 atoms, 16×16×16 k-mesh, bands at 132 k-points, spin-polarised): 15 s on 4 vCPUs (AMD EPYC).", "The learned potential PET-OMat, relaxations of the shaken end members, with the choice of their supercell (64 atoms): 22 s on 4 vCPUs (Intel Xeon).", "icet and the learned potential PET-OMat, search for a special quasirandom structure, and its relaxation to start DFT from (64 atoms): 22 s on 4 vCPUs (Intel Xeon).", "Together these used 6.0 vCPU-hours.", "Its runs, timed or not, include those on its pure end members."]}}